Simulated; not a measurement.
{"reaction": "[LaF₃(H₂O)₅] ⇌ [LaF₃(OH)(H₂O)₃]⁻ + H₂O + H⁺", "what": "Loss of a proton from La(III) with 3 × fluoride, at a net charge of 0", "ligand": {"name": "fluoride", "as_a_neutral_molecule": "HF", "SMILES_without_its_movable_protons,_and_with_its_donors_numbered": "[F-:1]"}, "about": "An equilibrium in water at 25 °C and infinite dilution, of the sort that decides what wet etches, cleans and polishes dissolve and keep in solution. A complex here has one central atom, and is given in its lowest form found, with whatever number of bound waters that has. Ions and ligands are crossed to fill series, so many of these species would really precipitate, polymerise or react further, or form too slowly to be seen, and none of that is considered.", "series": ["Loss of a proton from M(III) with 3 × fluoride, at a net charge of 0", "Loss of a proton from La(III) with 3 × L, at a net charge of 0", "Loss of a proton from La(III) with n × fluoride, at a net charge of +3 − n", "Loss of a proton from La(III) with 3 × fluoride, at a net charge of q"], "method": {"solvent": "There are two models of the water, both inside a continuum. The fuller one gives each solute 12 explicit outer waters, beyond any that are bound to its centre. The other has no outer waters. The continuum has no hydrogen bonds, and hydrates small or highly charged ions too weakly, so without outer waters a reaction that neutralises charge is often too favourable by many powers of ten.", "structures": "The learned potential OrbMol-v2, with a cheap continuum and corrections from DFT, searched the number of bound waters, the donors, the protons' places, the shape and the conformation. The lowest forms were then relaxed in B3LYP-D4 by PySCF, in C-PCM water with SMD's radii, with def2-SVP on H to F, def2-TZVP on heavier atoms (less the main groups' f functions), and diffuse functions on N, chalcogens and halogens. They were ranked by their free energy in ωB97M-V, the main method, less 8 kJ/mol for each bound water, which is our estimate of its gain from outer waters. The lowest was given outer waters, as were any close second and any likely form with one or two more bound waters, which may last only among outer ones. The lowest of those was then taken, by that method and the potential's vibrations, or by DFT's own where those were in doubt. It's used in every method. The model with no outer waters uses the form from which that cluster was begun, which needn't be its own lowest. Except under its clusters, a species is described below as it is with no outer waters.", "outer_waters": "The learned potential searched about 250 arrangements of the outer waters on that form, and B3LYP-D4 relaxed the whole of the likeliest cluster in which the solute keeps its protons and ligands. Its vibrations are from one-sided differences of DFT's forces, less the potential's estimate of their anharmonic error. A solute X has the chemical potential of X(H₂O)₁₂, less that of (H₂O)₁₂ at a twelfth of the liquid's concentration. One minimum so stands for the liquid's many arrangements. Bound waters may come off as it relaxes, which leaves more than 12 outer ones, and those further ones are subtracted at water's own chemical potential. The solute's conformation isn't searched again among the waters, so it may keep an inner hydrogen bond that they would really open. A free ligand, or an ion with only water's ligands, usually has the mean of two or three independent searches. Any CCSD(T) value with outer waters is ωB97M-V's, plus what CCSD(T) changes in the reaction without them, in which each proton is for this counted as H₃O⁺ less H₂O. There is none if a species has another form among the waters.", "free_energies": "All methods share the terms for nuclear motion: a rigid rotor with B3LYP-D4's unscaled harmonic vibrations, from differences of its forces, with Grimme's free-rotor entropy for modes under about 100 cm⁻¹. Small imaginary wavenumbers, which waters' nearly free turns often give, count as real. The terms include the spin's multiplicity and the symmetry number, which for a complex and its clusters is that of its donors on the nearest ideal polyhedron, halved if it's chiral and its ligand isn't. A linear complex has the whole molecule's, if that is larger. Other forms, conformers and orbital degeneracy aren't counted. Solutes are at 1 mol/L, and water is the pure liquid.", "stand_ins": "So it searched again, with a closed-shell element standing in for the centre, for the forms and outer waters of [LaF₃(H₂O)₅], and for the forms and outer waters of [LaF₃(OH)(H₂O)₃]⁻. DFT relaxed both results with the real element, and the second was taken if it was clearly lower or a new form.", "energies": "Final energies are single points by PySCF, in the def2-TZVPD basis with density fitting, in SMD's continuum of water at 25 °C, with SMD18's radii for Br and I and at least 2 Å for each metal. Elements past Kr have def2's scalar-relativistic core potentials, and there is no other relativity, no spin–orbit coupling and no counterpoise correction. The second continuum is C-PCM, with 1.2 times the van der Waals radii (1.32 Å for H, and at least 2.4 Å for metals) and no surface tensions. The values in a vacuum are on the same structures. There most ions with two or more negative charges don't bind their last electrons, which only the basis holds in.", "water": "With outer waters, a water molecule's chemical potential is the step from (H₂O)₁₂ to (H₂O)₁₃, by the means of about 16 searches of each. Without them, it's that of one molecule in the continuum, at 55.34 mol/L.", "protons": "With outer waters, the proton's chemical potential is calculated, as the step from (H₂O)₁₂ to H⁺(H₂O)₁₂. Without them it isn't calculated: its hydration free energy is −1112.5 kJ/mol, which Tissandier and colleagues derived from measurements (as given by Kelly, Cramer and Truhlar, J. Phys. Chem. B 111, 408).", "properties": "Charges, spins and Wiberg's bond orders are of ωB97M-V's orbitals in SMD, in intrinsic atomic orbitals that are built on the free atoms' Hartree–Fock orbitals. The frontier levels are that calculation's too, where the lowest empty one is often a diffuse state, and the dipole is about the centre of mass.", "tests": "Of 464 species that were searched again with twice the starts, 13 came out over 14 kJ/mol lower with outer waters, which is 2.5 powers of ten in a constant, and 13 as much higher. The largest fall was 25 kJ/mol. Of 925 searches of outer waters on ions that had several, 1 ended over 25 kJ/mol above their middle one, or the lower of two. Such a stray is left out, but wouldn't be noticed in a complex with a ligand, which nearly always has only one. In 189 reactions with no outer waters, ωB97M-V/def2-QZVPPD was 2.9 kJ/mol from the main method on average (4.2% of their free energies' mean size). In 189 reactions with no outer waters, ωB97M-V by Psi4 was 0.9 kJ/mol from the main method on average (1.3% of their free energies' mean size).", "runs": "The runs below include those on rival forms, whose warnings needn't apply to the forms that are used."}, "results": [{"model": "with 12 outer waters", "equation": "[LaF₃(H₂O)₅] ⇌ [LaF₃(OH)(H₂O)₃]⁻ + H₂O + H⁺", "known_error": "Against 183 pKa values of complexes and oxoacids that were measured, or follow from measured constants, ωB97M-V's values with 12 outer waters were 1.6 powers of ten off on average (26% of their mean size), with a mean error of −0.3. The other methods' average misses were: PBE0-D3(BJ) 2.2, r²SCAN-D4 2.6, CCSD(T) 2.1 (on 81). Between like-charged cases that differ only in the ion or the ligand, the 1548 changes were off by 55% of their measured mean size, and 90% of the 1221 of a power of ten or more had the right sign. Within one oxidation state, the 563 changes were off by 80% of their measured mean size, and 85% of the 362 of a power of ten or more had the right sign. The check of ωB97M-V, whose marks were 2 powers of ten, 50% and 85%, was missed. For the 50 with this case's charges, the mean error was −1.0, with a standard deviation of 2.2. Too few have this ion or this ligand to give an error for those.", "scatter": "Independent searches of one solute's outer waters scatter by about 6 kJ/mol, which here is a standard deviation of about 1.4 in the value.", "pKa": {"ωB97M-V": 14.3, "PBE0-D3(BJ)": 10.6, "r²SCAN-D4": 11.5}, "agreement": "The 3 methods agree in sign, and span 3.7, or 26% of ωB97M-V's value. They share the structures and the model of the water, whose errors aren't in that spread."}, {"model": "with no outer waters", "equation": "[LaF₃(H₂O)₅] ⇌ [LaF₃(OH)(H₂O)₃]⁻ + H₂O + H⁺", "known_error": "Against 184 pKa values of complexes and oxoacids that were measured, or follow from measured constants, ωB97M-V's values with no outer waters were 3.7 powers of ten off on average (61% of their mean size), with a mean error of −1.6. The other methods' average misses were: PBE0-D3(BJ) 3.7, r²SCAN-D4 3.6, LC-ωPBE-D3(BJ) 3.8, CCSD(T) 4.3 (on 98). Between like-charged cases that differ only in the ion or the ligand, the 1583 changes were off by 91% of their measured mean size, and 87% of the 1256 of a power of ten or more had the right sign. Within one oxidation state, the 564 changes were off by 118% of their measured mean size, and 85% of the 363 of a power of ten or more had the right sign. The check of ωB97M-V, whose marks were 2 powers of ten, 50% and 85%, was missed. For the 51 with this case's charges, the mean error was −1.4, with a standard deviation of 3.9. Too few have this ion or this ligand to give an error for those.", "pKa": {"ωB97M-V": 13.2, "PBE0-D3(BJ)": 14.1, "r²SCAN-D4": 14.1, "LC-ωPBE-D3(BJ)": 14.7}, "agreement": "The 4 methods agree in sign, and span 1.5, or 11% of ωB97M-V's value. They share the structures and the model of the water, whose errors aren't in that spread.", "in_another_continuum": {"ωB97M-V in C-PCM": 12.9}}], "free_energy's_parts_kJ_per_mol": {"ωB97M-V energy in a vacuum": 1380.6, "ωB97M-V SMD solvation": -118.2, "the protons' cited hydration": -1112.5, "B3LYP-D4 nuclear motion, with spin and symmetry": -74.2, "total with no outer waters": 75.6, "ωB97M-V change to the model with outer waters": 6.0, "total with 12 outer waters": 81.6}, "species": [{"species": "[LaF₃(H₂O)₅]", "spin": "singlet", "coordination_number": 8, "shape": "distorted dodecahedral", "bonds_to_the_centre": [{"donor": "F", "B3LYP-D4_lengths_Å": [2.308, 2.345, 2.445], "ωB97M-V_bond_orders": [0.52, 0.47, 0.34]}, {"donor": "H₂O", "B3LYP-D4_lengths_Å": [2.677, 2.705, 2.729, 2.795, 2.913], "ωB97M-V_bond_orders": [0.23, 0.22, 0.2, 0.18, 0.14]}], "ωB97M-V_charges_e": {"La": 1.69, "F, on average": -0.7, "H₂O, on average": 0.08}, "most_positive_proton": {"on": "O", "ωB97M-V_charge_e": 0.425, "B3LYP-D4_bond_length_Å": 0.97}, "ωB97M-V_levels_eV": {"highest filled": -11.543, "lowest empty": 0.41}, "ωB97M-V_dipole_D": 16.43, "ωB97M-V_SMD_solvation_energy_kJ_per_mol": -264.8, "B3LYP-D4_zero_point_energy_kJ_per_mol": 320.1, "symmetry_number": 0.5, "searched": {"relaxations by the learned potential": 704, "constitutions ranked by DFT": 40, "forms that DFT began to relax": 22}, "other_forms": [{"form": "[LaF₃(H₂O)₃]", "spin": "singlet", "shape": "octahedral", "donors": {"F": 3, "H₂O": 3}, "free_energy_above_it_with_no_outer_waters_kJ_per_mol": {"ωB97M-V": -14.5, "PBE0-D3(BJ)": -19.4, "r²SCAN-D4": -6.0, "LC-ωPBE-D3(BJ)": -24.4}}, {"form": "[LaF₃(H₂O)₂]", "spin": "singlet", "shape": "square pyramidal", "donors": {"F": 3, "H₂O": 2}, "free_energy_above_it_with_no_outer_waters_kJ_per_mol": {"ωB97M-V": -17.0, "PBE0-D3(BJ)": -24.9, "r²SCAN-D4": -8.8, "LC-ωPBE-D3(BJ)": -29.9}}], "B3LYP-D4_harmonic_wavenumbers_cm⁻¹": "35 43 48 59 68 72 76 77 88 92 96 110 115 115 125 150 195 203 213 240 244 246 271 291 304 307 329 334 354 357 364 368 417 571 660 732 1556 1567 1571 1573 1575 3464 3542 3645 3762 3764 3814 3817 3821 3839 3842", "B3LYP-D4_atoms_Å": "La 0.000 0.000 0.000; F -1.173 -0.631 1.884; F 0.305 2.057 -1.287; F -1.608 -0.960 -1.411; O 0.972 1.703 1.864; O 0.911 -1.751 -1.884; O 2.612 0.905 -0.917; O 1.823 -1.596 1.138; O -1.941 2.011 0.058; H -0.004 -1.770 -2.228; H 1.862 2.038 1.671; H 3.148 1.304 -0.215; H 2.042 -1.382 2.059; H -1.965 2.506 0.891; H 1.030 1.346 2.765; H 1.446 -1.361 -2.593; H 1.977 1.607 -1.189; H -1.263 2.460 -0.493; H 2.676 -1.614 0.676", "forms_compared_with_outer_waters": {"about": "Each is from its own search, and as DFT left it. Their free energies are by ωB97M-V and the learned potential's vibrations, and are unsure by about 10 kJ/mol. ", "forms": [{"form": "[LaF₃(H₂O)₅]", "spin": "singlet", "shape": "square antiprismatic", "donors": {"F": 3, "H₂O": 5}, "free_energy_kJ_per_mol": 0}, {"form": "[LaF₃(H₂O)₅]", "spin": "singlet", "shape": "dodecahedral", "donors": {"F": 3, "H₂O": 5}, "free_energy_kJ_per_mol": 8}, {"form": "[LaF₃(H₂O)₃]", "spin": "singlet", "shape": "octahedral", "donors": {"F": 3, "H₂O": 3}, "free_energy_kJ_per_mol": 16}]}, "its_clusters_with_outer_waters": [{"hydrogen_bonds_given_to_the_outer_waters": 8, "hydrogen_bonds_taken_from_them": 8, "ωB97M-V_charge_on_them_e": 0.0, "B3LYP-D4_bonds_to_the_centre_Å": {"F": [2.378, 2.431, 2.47], "H₂O": [2.664, 2.665, 2.692, 2.701, 2.721]}, "ωB97M-V_chemical_potential_less_that_with_no_outer_waters_kJ_per_mol": -65.9}], "the_first_cluster's_B3LYP-D4_atoms_Å": "La 0.000 0.000 0.000; F -1.420 -0.819 1.795; F 1.471 1.835 -0.755; F -2.057 -0.234 -1.169; O 0.869 0.979 2.362; O 0.744 -0.653 -2.474; O 3.940 1.155 -0.073; O 2.426 -1.092 0.572; O -1.341 2.251 0.485; H 0.263 -1.287 -3.066; H 1.797 1.325 2.426; H 4.349 0.798 -0.891; H 2.478 -1.442 1.495; H -1.888 2.077 1.286; H 0.813 0.285 3.037; H 1.154 0.057 -3.018; H 3.059 1.491 -0.367; H -0.698 2.954 0.727; H 3.069 -0.349 0.509; O -0.037 -2.685 -0.185; H -0.857 -2.895 -0.690; H 0.690 -3.002 -0.744; O -2.807 1.260 2.611; H -2.321 0.422 2.396; H -2.473 1.530 3.479; O 2.256 1.497 -3.313; H 3.113 1.039 -3.175; H 1.989 1.766 -2.404; O -2.306 -2.715 -1.745; H -2.345 -1.735 -1.538; H -3.190 -3.076 -1.587; O 4.100 -0.176 4.318; H 5.010 -0.504 4.255; H 3.540 -0.895 3.937; O 2.938 -2.176 -1.893; H 2.163 -1.633 -2.183; H 2.910 -2.031 -0.920; O 3.439 1.863 2.588; H 3.768 1.164 3.202; H 3.809 1.628 1.713; O 1.596 -4.374 -2.901; H 2.154 -3.689 -2.459; H 1.309 -4.965 -2.190; O 4.546 -0.015 -2.534; H 4.108 -0.885 -2.371; H 5.376 -0.210 -2.994; O -0.458 -2.691 -3.810; H 0.217 -3.348 -3.520; H -1.202 -2.804 -3.178; O 0.866 3.961 0.700; H 1.335 3.885 1.544; H 1.214 3.218 0.148; O -0.143 -1.791 3.841; H -0.678 -1.429 3.083; H -0.355 -1.234 4.604; O 2.443 -2.028 3.141; H 1.497 -1.955 3.444; H 2.683 -2.961 3.247"}, {"species": "[LaF₃(OH)(H₂O)₃]⁻", "spin": "singlet", "coordination_number": 7, "shape": "distorted capped trigonal prismatic", "opposite_each_other": ["F and H₂O", "F and H₂O"], "bonds_to_the_centre": [{"donor": "F", "B3LYP-D4_lengths_Å": [2.306, 2.307, 2.373], "ωB97M-V_bond_orders": [0.53, 0.53, 0.43]}, {"donor": "OH", "B3LYP-D4_lengths_Å": [2.533], "ωB97M-V_bond_orders": [0.34]}, {"donor": "H₂O", "B3LYP-D4_lengths_Å": [2.858, 2.924, 2.963], "ωB97M-V_bond_orders": [0.16, 0.14, 0.13]}], "ωB97M-V_charges_e": {"La": 1.72, "F, on average": -0.7, "H₂O, on average": -0.01, "OH": -0.6}, "most_positive_proton": {"on": "O", "ωB97M-V_charge_e": 0.41, "B3LYP-D4_bond_length_Å": 0.969}, "ωB97M-V_levels_eV": {"highest filled": -10.206, "lowest empty": 0.518}, "ωB97M-V_dipole_D": 10.71, "ωB97M-V_SMD_solvation_energy_kJ_per_mol": -352.2, "B3LYP-D4_zero_point_energy_kJ_per_mol": 225.4, "symmetry_number": 1, "searched": {"relaxations by the learned potential": 352, "constitutions ranked by DFT": 20, "forms that DFT began to relax": 18}, "other_forms": [{"form": "[LaF₃(OH)(H₂O)]⁻", "spin": "singlet", "shape": "trigonal bipyramidal", "donors": {"F": 3, "OH": 1, "H₂O": 1}, "free_energy_above_it_with_no_outer_waters_kJ_per_mol": {"ωB97M-V": -17.2, "PBE0-D3(BJ)": -15.7, "r²SCAN-D4": -5.6, "LC-ωPBE-D3(BJ)": -22.4}}, {"form": "[LaF₃(OH)]⁻", "spin": "singlet", "shape": "tetrahedral", "donors": {"F": 3, "OH": 1}, "free_energy_above_it_with_no_outer_waters_kJ_per_mol": {"ωB97M-V": -19.4, "PBE0-D3(BJ)": -21.0, "r²SCAN-D4": -7.3, "LC-ωPBE-D3(BJ)": -27.9}}], "B3LYP-D4_harmonic_wavenumbers_cm⁻¹": "14 30 45 53 56 60 72 78 88 89 119 186 198 228 239 247 278 286 295 331 334 346 358 370 463 494 717 931 983 1578 1579 1592 3065 3129 3472 3815 3817 3819 3832", "B3LYP-D4_atoms_Å": "La 0.000 0.000 0.000; F 1.500 1.834 0.137; F -0.736 -0.057 -2.185; F 1.664 -1.572 -0.290; O -0.079 0.673 2.884; O -2.815 -0.256 0.427; O -0.993 -1.492 1.790; O -0.959 2.756 0.177; H -0.762 -2.421 1.926; H -3.180 0.467 0.959; H 0.024 2.782 0.239; H -0.479 -0.233 2.729; H -2.372 -0.872 1.081; H -0.826 1.250 3.103; H -1.272 2.958 1.072", "forms_compared_with_outer_waters": {"about": "Each is from its own search, and as DFT left it. Their free energies are by ωB97M-V and the learned potential's vibrations, and are unsure by about 10 kJ/mol. ", "forms": [{"form": "[LaF₃(OH)(H₂O)₃]⁻", "spin": "singlet", "shape": "capped octahedral", "donors": {"F": 3, "H₂O": 3, "OH": 1}, "free_energy_kJ_per_mol": 0}, {"form": "[LaF₃(OH)(H₂O)₃]⁻", "spin": "singlet", "shape": "capped trigonal prismatic", "donors": {"F": 3, "H₂O": 3, "OH": 1}, "free_energy_kJ_per_mol": 5}, {"form": "[LaF₃(OH)(H₂O)]⁻", "spin": "singlet", "shape": "trigonal bipyramidal", "donors": {"F": 3, "OH": 1, "H₂O": 1}, "free_energy_kJ_per_mol": 24}]}, "its_clusters_with_outer_waters": [{"hydrogen_bonds_given_to_the_outer_waters": 6, "hydrogen_bonds_taken_from_them": 11, "ωB97M-V_charge_on_them_e": -0.42, "B3LYP-D4_bonds_to_the_centre_Å": {"F": [2.367, 2.394, 2.493], "OH": [2.491], "H₂O": [2.693, 2.708, 2.72]}, "ωB97M-V_chemical_potential_less_that_with_no_outer_waters_kJ_per_mol": -76.0}], "the_first_cluster's_B3LYP-D4_atoms_Å": "La 0.000 0.000 0.000; F 0.663 2.007 1.323; F 0.566 -1.772 -1.507; F 0.334 1.547 -1.760; O -1.721 0.272 2.089; O -1.680 3.025 2.060; O -2.225 -0.351 -1.063; O 2.705 -0.011 -0.114; O 0.497 -2.040 1.686; O -1.677 -3.589 1.128; H -1.967 1.222 2.156; H -2.525 -0.242 1.844; H -0.752 2.786 1.816; H -1.614 3.458 2.924; H -2.670 0.475 -1.301; H 2.937 0.802 -0.625; H 3.154 0.059 0.767; H 0.347 -1.671 2.591; H -0.263 -2.662 1.529; H -1.490 -3.771 0.175; H -2.383 -2.902 1.104; O 3.854 -0.191 2.354; H 3.167 0.259 2.895; H 3.622 -1.149 2.356; O -3.039 -2.291 -2.648; H -2.754 -1.516 -2.063; H -3.943 -2.500 -2.369; O 4.050 -2.397 -0.694; H 3.532 -2.848 -1.400; H 3.618 -1.517 -0.611; O 2.499 3.809 0.700; H 1.814 3.150 0.977; H 3.221 3.700 1.338; O 3.137 -2.875 1.905; H 3.483 -2.836 0.983; H 2.177 -2.678 1.809; O 2.858 2.296 -1.634; H 1.899 2.081 -1.773; H 2.846 2.923 -0.877; O -0.094 -0.750 4.058; H -0.799 -0.354 3.495; H 0.614 -0.067 4.037; O -3.452 -1.453 0.933; H -4.412 -1.486 0.813; H -3.061 -1.021 0.093; O -1.050 -3.840 -1.554; H -0.415 -3.078 -1.521; H -1.838 -3.445 -2.002; O 2.367 -3.292 -2.717; H 1.912 -4.162 -2.738; H 1.693 -2.686 -2.321; O 1.800 1.214 3.571; H 1.975 1.971 4.150; H 1.370 1.584 2.757; O 0.694 -5.577 -2.754; H -0.018 -5.033 -2.332; H 0.898 -6.268 -2.107"}], "run_times": ["a search by a learned potential (OrbMol-v2, with a cheap continuum), with single points by B3LYP-D4 in C-PCM water in PySCF, 2 runs (3 to 25 atoms): 18 to 543 s each on 8 vCPUs (AMD EPYC).", "relaxation of the likeliest forms by B3LYP-D4 in C-PCM water, in PySCF, 6 runs (16 to 25 atoms): 229 to 1,344 s each on 8 vCPUs (AMD EPYC, Intel Xeon).", "a search by a learned potential (OrbMol-v2, with a cheap continuum), with single points and forces by B3LYP-D4 in C-PCM water in PySCF, 2 runs (21 to 22 atoms): 363 to 432 s each on 8 vCPUs (AMD EPYC).", "a search by a learned potential (OrbMol-v2, with a cheap continuum and a closed-shell stand-in for the centre), with single points by B3LYP-D4 in C-PCM water in PySCF (19 atoms): 418 s on 8 vCPUs (AMD EPYC).", "a search by a learned potential (OrbMol-v2, with a cheap continuum and a closed-shell stand-in for the centre), with single points and forces by B3LYP-D4 in C-PCM water in PySCF, 2 runs (21 to 22 atoms): 542 to 546 s each on 8 vCPUs (AMD EPYC).", "relaxation of the likeliest forms by B3LYP-D4 in C-PCM water, in PySCF (3 atoms): 17 s on 4 vCPUs (AMD EPYC).", "vibrations by B3LYP-D4 in C-PCM water, in PySCF, 4 runs (3 to 10 atoms): 5 to 174 s each on 4 vCPUs (AMD EPYC, Intel Xeon).", "def2-TZVPD single points in PySCF, in four functionals in SMD water, and in ωB97M-V also in C-PCM and a vacuum, 12 runs (3 to 19 atoms): 11 to 433 s each on 4 vCPUs (AMD EPYC, Intel Xeon).", "vibrations by B3LYP-D4 in C-PCM water, in PySCF, 3 runs (13 to 19 atoms): 135 to 345 s each on 16 vCPUs (AMD EPYC, Intel Xeon).", "a search for forms with more bound waters by a learned potential (OrbMol-v2, with a cheap continuum), with single points by B3LYP-D4 in C-PCM water in PySCF, 2 runs (21 to 22 atoms): 53 to 116 s each on 8 vCPUs (Intel Xeon).", "a search of outer waters by a learned potential (OrbMol-v2, with a cheap continuum), 6 runs (45 to 58 atoms): 454 to 1,695 s each on 32 vCPUs (AMD EPYC, Intel Xeon).", "relaxation with outer waters by B3LYP-D4 in C-PCM water, in PySCF, 12 runs (45 to 58 atoms): 653 to 1,453 s each on 16 vCPUs (AMD EPYC, Intel Xeon).", "a search of outer waters by a learned potential (OrbMol-v2, with a cheap continuum), with a closed-shell stand-in for the centre, 6 runs (45 to 58 atoms): 433 to 1,877 s each on 32 vCPUs (AMD EPYC, Intel Xeon).", "def2-TZVPD single points in PySCF, in three functionals in SMD water, 3 runs (55 to 58 atoms): 777 to 890 s each on 32 vCPUs (Intel Xeon).", "def2-TZVPD single points in PySCF, in three functionals in SMD water, 3 runs (45 to 51 atoms): 670 to 1,018 s each on 16 vCPUs (AMD EPYC).", "vibrations with outer waters by B3LYP-D4 in C-PCM water, in PySCF, 6 runs (57 to 58 atoms): 1,711 to 2,419 s each on 32 vCPUs (AMD EPYC, Intel Xeon)."]}